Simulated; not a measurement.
{"formula": "Tb2Ir3Ge5", "space_group": "Ibam", "property": "Mössbauer parameters", "of": {"nucleus": "193Ir"}, "method": {"name": "r²SCAN", "program": "our DFT code", "known_error": "These runs use's own PAW data, which differ from the ground state's."}, "notes": ["Spin–orbit coupling is left out, which can move the gradients at and beside Ir. In our tests it moved some heavy elements' by next to nothing, and Bi's in Bi₂Se₃ by over half.", "Where the asymmetry is near 1, the signs and Vzz's axis say little.", "The line was fitted to shifts from −2.26 to +0.26 mm/s, so one outside that range may be further off.", "The remaining notes are on the crystal's structure and ground state.", "Tb is calculated as trivalent, with its 4f electrons held in the core, so their moment and levels are left out. Its PAW file is pslibrary's, regenerated with an added f projector that was set by agreement with VASP.", "The ground state's values with spin–orbit coupling are our DFT code's without it, plus the changes that VASP finds in r²SCAN, since our DFT code can't add it with our PAW files that hold 4f electrons in the core."], "structure": {"cell": {"a": 10.192, "b": 11.722, "c": 6.007}, "sites": [["Tb", "8j", 0.2257, 0.3663, 0], ["Ir", "4a", 0, 0, 0.25], ["Ir", "8j", 0.1115, 0.642, 0], ["Ge", "4b", 0.5, 0, 0.25], ["Ge", "8g", 0, 0.2239, 0.25], ["Ge", "8j", 0.1612, 0.0987, 0]], "relaxed_in": "r²SCAN", "starting_structure": "a calculated one from the Materials Project"}, "values": {"sites": {"Ir1": {"isomer_shift_mm_per_s": -0.77, "quadrupole_splitting_mm_per_s": 2.76, "Vzz_1e21_V_per_m2": 15.7, "asymmetry": 0.96, "Vzz_axis": "along c"}, "Ir2": {"isomer_shift_mm_per_s": 0.36, "quadrupole_splitting_mm_per_s": -1.1, "Vzz_1e21_V_per_m2": -6.79, "asymmetry": 0.59, "Vzz_axis": "at 40° to its shortest bond (to Ge)"}}, "mean_isomer_shift_mm_per_s": -0.02}, "ground_state": {"method": "r²SCAN", "program": "our DFT code", "energy_above_hull_meV_per_atom": 0, "magnetic_order_without_4f_moments": "none"}, "notes_on_the_results": {"notes": ["The parameters are for atoms at rest. Velocities are for the γ ray of 73 keV. The splitting has the sign of eQVzz, for the ground level's tabulated quadrupole moment Q of +751 mb (Stone, IAEA, INDC(NDS)-0833, 2021). A site's number counts its element's sites in the structure's order.", "By Löwdin's projections in our DFT code, Ir1's d orbitals hold 8.07 electrons, and dxy + dx²−y² − (dxz + dyz)/2 − dz² is +0.09, with z along the axis of Vzz; Ir2's d orbitals hold 8.10 electrons, and dxy + dx²−y² − (dxz + dyz)/2 − dz² is +0.06, with z along the axis of Vzz. These counts move charge from anions to cations, so they compare only between sites with like neighbours, and to about 0.03 electron. A positive imbalance makes Vzz more positive, but uneven p orbitals, which aren't counted, often outweigh it.", "The isomer shift is against Ir metal, from the density at the nucleus by a straight line that is fitted to the measured shifts of 7 sites. So few sites make the known error itself unsure, and five of them are complex ions, which we calculated in salts of our own choice. Any hyperfine field from the 4f moments of Tb is left out."]}, "run_times": {"this_property": ["Our DFT code, r²SCAN single point with electric field gradients (20 atoms, 576 k-points): 2.6 min on 4 vCPUs (Intel Xeon).", "Our DFT code, r²SCAN single point with electric field gradients on a coarser k-mesh as a check (20 atoms, 288 k-points): 3.4 min on 4 vCPUs (Intel Xeon).", "Our DFT code, r²SCAN single point (20 atoms, 288 k-points): 35 s on 16 vCPUs (AMD EPYC).", "Together these used 34 vCPU-minutes."]}}